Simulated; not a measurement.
{"fragment": "Al(CH3)2", "formula": "AlC2H6", "covered_by": "Me-amd*, 4 in the cell, or 2.2 a nm²", "abbreviations": {"Me-amd": "N,N'-dimethylacetamidinate, C4H9N2"}, "face": "θ-CuAl₂(001)", "about": "Part of a network of reactions for the thermal atomic layer deposition of CuAl2 on itself. The slab was cut from the crystal at rev-vdW-DF2's lattice (a = 6.044, c = 4.870 Å), and is 7.1 Å thick, with its lowest 55% of atoms held and Al outermost. In rev-vdW-DF2 it had the lowest surface energy of 29 endings of 9 low-index faces that aren't polar, each in its smallest cell, at chemical potentials midway between those of the film's equilibria with its two neighbouring solids. In rev-vdW-DF2's tests of this slab with Cl, CO and an adatom, a finer k-mesh than the energies' moved an energy of adsorption by up to 0.07 eV (5.8%), a wider cell (where the site was the same) by 0.02 eV (1.8%), and more held layers by 0.10 eV (8.0%), where the percentages are of those energies' mean size. The film is taken to be this form of the crystal, though it may grow in another, or be amorphous.", "method": "Plane-wave PAW DFT in our DFT code. rev-vdW-DF2 made the structures and vibrations, from starts that learned potentials proposed, and r²SCAN+rVV10, optB88-vdW and RPBE are single points on those structures. optB88-vdW is close kin to rev-vdW-DF2, so their agreement shows little. RPBE has no dispersion, so it binds large fragments too weakly, to the slab and to each other. A star marks what is adsorbed. Energies are electronic, with no zero-point energy unless they say so. PET-MAD ran with D3 dispersion. The slab is Al80Cu30, with its lowest 60 atoms held, in a cell of 1.83 nm² by 25 Å, with a dipole correction. Its k-mesh is 2×2 shifted for structures and 3×3 for energies, which are extrapolated from a Gaussian smearing of 0.2 eV. Each energy had a search for lower electronic states. rev-vdW-DF2's also tested for a magnet, and the other methods have spin only where it found one. In a bond or a structure the slab's atoms are marked (s) and the layer's (l), and z is from the slab's highest atom under the layer alone. Atoms count as bonded within 1.22 times the sum of their covalent radii plus 0.1 Å, and hollows of different stacking aren't told apart. Wavenumbers are with the slab held still, so by the reduced mass the stretch of a bond to one of its atoms is too low, by up to about half where that atom is much the lighter. The layer is held still too, so the stretch of a heavy atom's bond to one of its light atoms can be several times too low. The layer's copies are spectators, and whatever the equation names is added to them. Every structure has that same count, which stay whole on the slab but are arranged anew, and its energy is taken against the layer alone, as its own search arranged it, which needn't be the lowest way. What is added can squeeze the spectators into the rest of a small cell, which can cost more than on a wide face at this coverage. Only a metal atom that is added, bare or in a complex, may bond to spectators, and not if one of its ligands is their like. Any other bond to one counts as another species, and so as another step. Whether such a layer would form, or last at a process's temperature, isn't tested here.", "the_layer_alone_in_rev-vdW-DF2": {"copies_by_their_bonds": {"N to 1 Al (×2)": 4}}, "known_errors": ["Against 9 binding energies of H, O and small molecules on Ru, Rh and Ir, derived from measurements, the mean absolute error was 0.33 eV (29% of the mean size) in rev-vdW-DF2, 0.49 (43%) in r²SCAN+rVV10, 0.33 (29%) in optB88-vdW and 0.29 (25%) in RPBE. In rev-vdW-DF2, all of them were too strong. RPBE's error is mostly that of NH₃ and two alkanes, which it binds too weakly or not at all. In rev-vdW-DF2, 7 differences between them of over 0.2 eV (0.61 on average) were 25% off, and 100% had the right sign. So rev-vdW-DF2 missed our pass mark (0.2 eV and 25%, with differences under 50% off and 85% right in sign). Trends between faces are barely tested. No measured case had a halogen, a precursor or a large ligand, or was on Mo or a compound.", "In all 26 whole reactions that were checked against tabulated enthalpies (of metal halides, carbonyls and RuO₄), all four methods put the way from the gaseous precursor to the film too far uphill, by a mean 1.6 to 1.9 eV a molecule (47% to 57% of the mean size). Their spread doesn't show this error, and how it's shared among the steps is unknown.", "That check is of clean faces. Among spectators only two values were checked, water's binding among O on Ru and CO's barrier to burning among O on Rh (with 0.44 of a layer, against the measured 0.5), and the mean absolute error was 0.18 eV (20% of the mean size) in rev-vdW-DF2, 0.33 (37%) in r²SCAN+rVV10, 0.18 (21%) in optB88-vdW and 0.27 (30%) in RPBE. These are too few for a pass.", "A lower arrangement may exist. A fragment that is no step's reactant has seldom had such a start.", "Of 161 random states and tops on covered faces, a search twice as long from another seed found one lower by over 0.1 eV for 29 (18%), by 1.12 eV at most, and only a higher one for 25. It found one for 1 of the 2 that had none.", "In 14 random cases with no spin in the narrower cells, VASP's r²SCAN+rVV10 gave the saddles' heights over their two ends within 0.008 eV of this program's on average (1.0% of their mean size), and 0.04 eV at worst."], "search": "The learned potential PET-MAD relaxed 66 starts, and then 32 changes to the lowest. Another learned potential relaxed the lowest again. DFT relaxed 4 of the proposed structures.", "reaction": "Al(solid) + 2 CH4(g) → Al(CH3)2* + H2(g)", "its_energy_eV": {"covered": {"rev-vdW-DF2": 0.53, "r²SCAN+rVV10": 0.61, "optB88-vdW": 0.2, "RPBE": 1.64, "range": "1.44 eV, 193% of their mean size (0.41 eV without RPBE)", "signs": "agree"}, "clean": {"rev-vdW-DF2": 0.77, "r²SCAN+rVV10": 0.75, "optB88-vdW": 0.66, "RPBE": 1.39}}, "rise_from_the_clean_face_eV": {"rev-vdW-DF2": -0.24, "r²SCAN+rVV10": -0.14, "optB88-vdW": -0.46, "RPBE": 0.25, "range": "0.71 eV, 261% of their mean size (0.32 eV without RPBE)", "signs": "differ, but only by RPBE's"}, "in_rev-vdW-DF2": {"bonded": "Al to 2 Al", "bonded_on_the_clean_face": "Al to 4 Al and 1 Cu; C to 1 Al", "bonds_to_the_slab_Å": {"Al1–Al(s)": [2.62, 2.66]}, "own_bonds_Å": {"Al1–C2": 2.0, "C2–H3": 1.1, "C2–H4": 1.1, "C2–H5": 1.1, "Al1–C6": 2.0, "C6–H7": 1.1, "C6–H8": 1.1, "C6–H9": 1.1}, "bader_charge_e": 0.26, "bader_charges_e": {"Al1": 1.8, "C2": -0.68, "H3": -0.04, "H4": -0.03, "H5": -0.03, "C6": -0.67, "H7": -0.04, "H8": -0.03, "H9": -0.03}, "work_function_eV": {"the_layer_alone": 2.29, "with_it": 2.57}, "wavenumbers_cm-1": "65 87 95 110 120 133 146 167 227 535 571 591 623 630 698 1136 1144 1388 1392 1394 1400 2898 2898 2959 2970 2977 2978", "to_the_nearest_spectators_Å": ["H5–H(l) 2.48", "H8–C(l) 2.72", "Al1–H(l) 3.02"], "structure_Å": "Al1 0.00 0.00 1.95; C2 1.55 -0.67 3.03; H3 1.19 -1.06 4.00; H4 2.28 0.14 3.25; H5 2.10 -1.47 2.52; C6 -1.66 0.30 3.03; H7 -1.46 1.00 3.86; H8 -2.50 0.70 2.43; H9 -2.00 -0.66 3.48; Al(s) -0.47 -1.42 -0.26; Al(s) 0.49 1.62 -0.05; H(l) 4.38 -1.99 3.32; C(l) -4.36 2.68 2.53; H(l) -0.26 -3.00 2.17"}, "notes": ["Some of the clean face's values are from a cell of another width."], "run_times": ["a search for a fragment's layers with the learned potential PET-MAD (230 atoms): 6,052 s on 16 vCPUs (AMD EPYC).", "anneals by molecular dynamics, and relaxations with a learned potential, and not DFT (170 atoms): 183 s on one shared H100.", "relaxations with a learned potential, and not DFT, 2 runs (170 to 179 atoms): 2 to 3 s each on one shared H100.", "rev-vdW-DF2 relaxation of a slab in our DFT code, 9 runs (170 to 179 atoms): 210 to 668 s each on 16 vCPUs (AMD EPYC, Intel Xeon).", "rev-vdW-DF2 single point on a slab in our DFT code, with a search for lower electronic states, 5 runs (170 to 179 atoms): 59 to 435 s each on 16 vCPUs (AMD EPYC, Intel Xeon).", "a search for a fragment's poses with the learned potential PET-MAD (119 atoms): 547 s on 16 vCPUs (Intel Xeon).", "a search for a fragment's poses among spectators with the learned potential PET-MAD (179 atoms): 930 s on 16 vCPUs (AMD EPYC).", "r²SCAN+rVV10 single point on a slab in our DFT code, with a search for lower electronic states, 2 runs (170 to 179 atoms): 202 to 474 s each on 16 vCPUs (AMD EPYC, Intel Xeon).", "optB88-vdW single point on a slab in our DFT code, with a search for lower electronic states, 2 runs (170 to 179 atoms): 120 to 129 s each on 16 vCPUs (Intel Xeon).", "RPBE single point on a slab in our DFT code, with a search for lower electronic states, 2 runs (170 to 179 atoms): 70 to 101 s each on 16 vCPUs (AMD EPYC, Intel Xeon).", "rev-vdW-DF2 force constants of an adsorbate by finite differences in our DFT code, 2 runs (179 atoms): 843 to 1,091 s each on 16 vCPUs (Intel Xeon)."]}